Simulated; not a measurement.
{"formula": "Cs3Cd2Br3Cl4", "space_group": "Immm", "property": "relaxed structure and formation energy", "method": {"name": "r²SCAN+rVV10", "program": "dft"}, "notes": ["A learned potential took the relaxation's first steps, and DFT finished it. No distortion of lower symmetry was looked for, except any that an order of spins or orbitals brings, so the crystal may be unstable against one.", "The hull is built from a list of measured and predicted phases of these elements, in the same method. Most of those were relaxed by a learned potential and then loosely by DFT, which in a few left the potential's cell as it was.", "A label such as Cs1 counts that element's sites, in the structure's order.", "The formation energy is relative to bcc Cs, hcp Cd, solid Br₂ and Cl₂ molecules.", "Our list of phases has no other structure of this formula, so none was compared.", "The gap of a halide in r²SCAN+rVV10 is typically 25 to 35% too narrow, by our tests."], "structure": {"cell": {"a": 5.252, "b": 5.459, "c": 27.812}, "sites": [["Cs", "2a", 0, 0, 0], ["Cs", "4i", 0, 0, 0.1835], ["Cd", "4i", 0, 0, 0.3991], ["Br", "2c", 0.5, 0.5, 0], ["Br", "4j", 0.5, 0, 0.0947], ["Cl", "4i", 0, 0, 0.3066], ["Cl", "4j", 0.5, 0, 0.4024]], "relaxed_in": "r²SCAN+rVV10", "before_relaxation": {"source": "a calculated one from the Alexandria database", "space_group": "Immm", "cell": {"a": 5.39, "b": 5.591, "c": 28.245}, "sites": [["Cs", "2a", 0, 0, 0], ["Cs", "4i", 0, 0, 0.1832], ["Cd", "4i", 0, 0, 0.3989], ["Br", "2c", 0.5, 0.5, 0], ["Br", "4j", 0.5, 0, 0.0947], ["Cl", "4i", 0, 0, 0.307], ["Cl", "4j", 0.5, 0, 0.4009]]}}, "values": {"formation_energy_eV_per_atom": -1.78, "energy_above_hull_meV_per_atom": 24, "cohesive_energy_eV_per_atom": 3.0, "band_gap_eV": 2.51, "gap_is_direct": false, "least_direct_gap_eV": 2.83, "density_g_per_cm3": 4.19, "volume_Å3_per_atom": 33.23, "magnetic_order": "none", "dimensions_of_bonding": 3, "is_polar": false, "nearest_neighbours_Å": {"Cd–Cl": 2.57, "Cd–Br": 2.73, "Cs–Cl": 3.42, "Cs–Br": 3.61}, "neighbours": {"Cs1": "8 Br (4 at 3.72 and 4 at 3.79 Å) and 4 Cl at 3.85 Å [CsBr₈Cl₄ cuboctahedron]", "Cs2": "7 Cl (1 at 3.42, 2 at 3.63 and 4 at 3.80 Å) and 2 Br at 3.61 Å", "Cd": "3 Cl (1 at 2.57 and 2 at 2.63 Å) and 3 Br (2 at 2.73 and 1 at 2.81 Å) [CdCl₃Br₃ octahedron, angles 86 to 94°]", "Br1 and Br2": "2 Cd at 2.73 to 2.81 Å (173 to 180° apart) and 4 Cs at 3.61 to 3.79 Å", "Cl1": "1 Cd at 2.57 Å and 5 Cs (1 at 3.42 and 4 at 3.80 Å)", "Cl2": "2 Cd at 2.63 Å (176° apart) and 4 Cs (2 at 3.63 and 2 at 3.85 Å)"}, "lowest_mixture_of_other_formulas": [{"formula": "Cs2CdBr2Cl2", "space_group": "I4/mmm", "share_of_atoms": 0.583, "formation_energy_eV_per_atom": -1.849, "structure_is_from": "Alexandria"}, {"formula": "CsCdCl3", "space_group": "P6_3/mmc", "share_of_atoms": 0.278, "formation_energy_eV_per_atom": -1.864, "structure_is_from": "the Materials Project"}, {"formula": "CsCdBr3", "space_group": "P6_3/mmc", "share_of_atoms": 0.139, "formation_energy_eV_per_atom": -1.498, "structure_is_from": "the Materials Project"}], "energy_above_that_mixture_meV_per_atom": 24}, "notes_on_the_results": {"notes": ["Through its 3 Br and 3 Cl, Cd shares corners with 5 Cd (Cd–Cl/Br–Cd 173 to 180°). That count leaves out Cs.", "No moments survive from a start with parallel spins.", "The band gap is indirect, from the zone-boundary point k = (0.5, 0.5, 0) to Γ. The least direct gap lies at Γ. Here k is in the reciprocal axes of the conventional cell."], "on_the_method": {"known_error": "On compounds with a large volume per atom in our tests, it missed measured formation enthalpies by 0.06 eV per atom and volumes by 1.7% on average. Its competing phases and elements may have used any of our builds. Put on one zero, their energies agreed within 0.13 meV per atom in nine of ten, but about one magnetic run in fifty ended in another state."}}, "run_times": {"relaxation_and_ground_state": ["The learned potential PET-MAD, first guess at the structure, which DFT may not use (12 atoms): 14 s on 4 vCPUs (Intel Xeon).", "r²SCAN+rVV10 single point, 2 runs (12 atoms): 13 s (25 k-points, spin-polarised) and 19 s (100 k-points) on 4 vCPUs (Intel Xeon).", "r²SCAN+rVV10 relaxation (12 atoms, 25 k-points, 6 steps): 24 s on 4 vCPUs (Intel Xeon).", "r²SCAN+rVV10 single point with band energies (12 atoms, 25 k-points, bands at 47 k-points): 8 s on 16 vCPUs (Intel Xeon).", "r²SCAN+rVV10 single point with band energies (12 atoms, 25 k-points, bands at 25 k-points): 12 s on 4 vCPUs (AMD EPYC).", "Together these used 7.6 vCPU-minutes."]}}